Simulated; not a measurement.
{"title": "HF breaking the Ge–Ge chain bond of (*Ge)(*GeH)₂Ge(NH₂), on Ge(110), with one H on each top Ge atom", "sort": "cleavage of a chain bond", "process": "chemical etching, by neutral molecules or atoms in a vacuum, with no ions, light or solvent", "equation": "(*Ge)(*GeH)₂Ge(NH₂) + HF(g) → (*Ge)(*GeH)GeF(NH₂) + *GeH₂", "notation": "A star marks an atom that is bound to the rest of the solid, a dot a dangling bond, and (g) one molecule or atom in the gas.", "surface": "Ge(110), with one H on each top Ge atom. On the reacting Ge atom, NH₂ took the place of H.", "molecules": ["HF, hydrogen fluoride"], "series": [{"series": "A molecule breaks one of a surface atom's bonds (the proton's relay: none; the surface: Ge(110), with one H on each top Ge atom; the site: 1; the bond: to *GeH (a chain bond); the atom's end groups: (NH₂); the atom's bonds to the solid: 3)", "what_changes": "the etchant", "here": "HF"}, {"series": "A molecule breaks one of a surface atom's bonds (the etchant: HF; the proton's relay: none; the surface: Ge(110), with one H on each top Ge atom; the site: 1; the bond: to *GeH (a chain bond); the atom's bonds to the solid: 3)", "what_changes": "the atom's end groups", "here": "(NH₂)"}, {"series": "A molecule breaks one of a surface atom's bonds (the etchant: HF; the proton's relay: none; the atom's end groups: (NH₂); the atom's bonds to the solid: 3; the kind of bond: one to the solid)", "what_changes": "the surface and its site, and where an atom has unlike bonds the one that breaks", "here": "Ge(110), with one H on each top Ge atom; site 1; (*Ge)(*GeH)₂Ge(NH₂); bond to *GeH (a chain bond)"}], "method": {"slab": "The slab was cut from the bulk crystal, with 5 atomic layers and an H-capped back. The lowest layer and its H are held. For this record DFT relaxed all but the 24 held atoms of the slab's 86 (Ge₆₀NH₂₅), in a periodic cell of 12.00 by 11.31 Å at 90° (1.36 nm²) that is 25 Å high. The cell's sides and the held atoms' places were set beforehand, with our DFT code, another plane-wave PAW code.", "dft": "Plane-wave PAW DFT in VASP 6.6.1, with a cutoff of 500 eV, a 2×2 mesh of k-points shifted from Γ by 0.5 and 0.5 of a step, Gaussian smearing of 0.01 eV and a dipole correction. Each gas is one molecule in a box, at the same cutoff. The PAW datasets are VASP's F_GW_new, Ge_GW, Ge_d, H_GW and N_GW_new, whose projectors are applied in real space on slabs. Of an element's two, the one with the d shell as valence is for its atoms in the bonds that the search named, those that leave, those bound to N, O or F before the step, and a gas's. Structures were converged on r²SCAN+rVV10's own forces, to 0.045 eV/Å unless a doubt says otherwise, by our optimiser, in which a learned potential only chooses the next point. Each energy is then a single point from a fresh start, with its total moment held at a whole number. Where a closed shell on a slab had orbitals that polarise easily, or a narrow gap, a start with opposed moments was tried too, and a triplet if that won, if the gap was narrow or, in r²SCAN+rVV10, if one atom had filled and empty levels close together. A molecule with a small gap was tried at other total moments. Other methods began from r²SCAN+rVV10's moments, and on a slab kept an open shell's total. The lowest state is given, and that search can miss a lower one. The values in HSE06-D3(BJ), rev-vdW-DF2 and RPBE are such single points on r²SCAN+rVV10's structures, and not those methods' own minima or saddles. RPBE has no dispersion term, so can put a state that dispersion binds, as it does a large adsorbed molecule, far too high. Short launches in RPBE start each run, seed its spins, and print the charges of r²SCAN+rVV10's orbitals, which they then hold still. Their energies and forces, of which VASP can warn, aren't used. HSE06's exact exchange is on VASP's coarser grid (PRECFOCK = Fast), which by an estimate puts about 1% of such cases off by 0.02 to 0.05 eV, or over 10% of a small value.", "search": "Paths were searched with the potential PET-MAD (PET-MAD-S 1.6, learned from r²SCAN without spin), with D3(BJ) added. From 2 choices of reacting atoms it relaxed 112 poses with the bonds half made, tried to climb from 16 of them to saddles, and drove the bonds from 26 other starts, and found 9 paths, repeats included. 2 of the lowest paths were then tried in DFT. The record gives one that runs downhill from the gas if there is one, and otherwise the lowest, preferring those without side reactions. Each saddle has a negative curvature in DFT, and was followed down on both sides. A lower path, or another reaction altogether, may exist. Any barrier between the gas and the path's start wasn't searched for in DFT. Beside those counts, a second search from 40 new starts, with another learned potential, offered DFT no further path. The lowest product was also sought by a second search, from new starts. Adsorbed forms were then sought again, by 114 relaxations on PET-MAD, this time also keeping those in which a proton passes to a base. Some began on the nearby NH₂ groups, which was only tried for hydrogen halides. DFT relaxed none of the new forms.", "clusters": "A value “on a cluster” is the slab's in HSE06-D3(BJ), plus the named method's less HSE06-D3(BJ)'s on H16FGe6N, which is cut from each structure around the reacting atoms, with H on its 10 cut bonds. A gas is its own cluster. Those runs are PySCF's, all-electron and scalar-relativistic (X2C), with density fitting and no counterpoise correction. The functionals are in x2c-TZVPPall with added diffuse functions, and the VV10 and rVV10 terms are evaluated on densities that were converged without them. Whatever the cluster leaves out, such as most of a molecule's binding by dispersion, stays the hybrid's. As a test of the cut, the change from r²SCAN+rVV10 to HSE06-D3(BJ) in the barrier differs by 0.02 eV between cluster and slab, or 1% of that value. In six steps of deposition, ωB97M-V's values on a cluster lay a mean 0.07 eV (6%) from its values on the whole slab in our DFT code, mostly binding more, and 0.19 eV (25%) for one adsorption.", "zero_point_terms": "They are harmonic, from the vibrations of 14 atoms at and around the reacting bonds, with all the others held. DFT's are from central differences of 0.03 Å, which soften the turning of an X–H, so that a free H₂'s or HF's reads up to about 200i cm⁻¹. "}, "known_errors": ["Where 17 saddles from the same search were set against experiments, mostly for small molecules on silicon and metals, r²SCAN+rVV10's energy from the gas was off by 0.38 eV on average (70% of their mean size), and too low in 16. Against seven measured activation energies of eliminations from silanes, halodisilanes and germanes in the gas, r²SCAN+rVV10 with zero-point terms was off by 0.18 eV on average (8%), and missed our mark on the changes between like reactions (0.28 eV off, or about 100% of their mean size). On those molecules ωB97M-V (7%) and CCSD(T) (5%) met our marks. The highest step of one atom's removal didn't predict the measured activation energies of eight whole etches of Si and SiO₂, and missed our mark. Three of those, all by halogens or their atoms, had a stage for which no path to a stable product was found, and the other five were off by 0.8 eV on average (about 80%). These checks, and any counts of repeated searches, are from calculations in our DFT code, another code. The quickest 26 of 28 steps that were searched afresh in both codes had the same sort of outcome, though in one a search found only a part of the path. Their r²SCAN+rVV10 barriers and other energies differed by a mean 0.018 eV (under 2%), and by at most 0.05 eV but for two reaction energies (0.13 and 0.28 eV), whose searches probably found different products. The other 2 weren't compared.", "In a random 44 steps with a whole barrier, a harder search from another seed moved that by a mean 0.04 eV (3%), and lowered no highest saddle by over 0.05 eV, but in two it found only a barrier 0.3 or 0.5 eV (5 or 48%) higher. Of eight with a partial or stray path, it lowered one by 1.05 eV (75% of those barriers' mean). Of 11 with no barrier, it gave a saddle in one. ", "Energies are electronic ones, extrapolated to no smearing, with no zero-point, thermal or entropy terms and no spin–orbit coupling. They hold for this slab and coverage, and the slab's size wasn't varied for this case.", "A lower adsorbed form may still lie nearby. "], "reacting_bonds": {"mechanism_searched": "The reacting Ge atom gains F, and the Ge atom from which it parts gains H.", "site_and_mechanism": "directly", "bonds_to_form": ["Ge49–F87", "Ge57–H88"], "bonds_to_break": ["F87–H88", "Ge49–Ge57"]}, "outcome": "One saddle was found on the path.", "values": [{"quantity": "barrier", "definition": "The energy of the saddle less that of the adsorbed complex. The path itself starts 0.38 eV above the latter, and no barrier between those two was calculated.", "eV": {"r²SCAN+rVV10": 2.29, "HSE06-D3(BJ)": 2.53, "rev-vdW-DF2": 2.2, "RPBE": 2.42, "ωB97M-V on a cluster": 2.53}, "agreement": "The slab's 3 methods with dispersion span 0.33 eV, or 14% of r²SCAN+rVV10's value.", "zero_point_term_to_add_eV": {"r²SCAN+rVV10": -0.17}}, {"quantity": "saddle's energy from the gas", "definition": "The energy of the saddle less that of the reactants apart. It's negative where the saddle lies below the gas's level.", "eV": {"r²SCAN+rVV10": 1.66, "HSE06-D3(BJ)": 1.93, "rev-vdW-DF2": 1.59, "RPBE": 2.0, "ωB97M-V on a cluster": 1.97}, "agreement": "The slab's 3 methods with dispersion agree on the sign, and span 0.34 eV, or 20% of r²SCAN+rVV10's value. RPBE, without dispersion, has the same sign as r²SCAN+rVV10.", "zero_point_term_to_add_eV": {"r²SCAN+rVV10": -0.07}}, {"quantity": "reverse barrier", "definition": "The energy of the saddle less that of the path's end.", "eV": {"r²SCAN+rVV10": 0.96, "HSE06-D3(BJ)": 1.04, "rev-vdW-DF2": 0.79, "RPBE": 0.72, "ωB97M-V on a cluster": 1.21}, "agreement": "The slab's 3 methods with dispersion span 0.25 eV, or 26% of r²SCAN+rVV10's value.", "zero_point_term_to_add_eV": {"r²SCAN+rVV10": -0.08}}, {"quantity": "adsorption energy", "definition": "The energy of the adsorbed complex less that of the reactants apart. It's negative where the gas binds, before it reacts. Only places near the reacting sites were searched.", "eV": {"r²SCAN+rVV10": -0.63, "HSE06-D3(BJ)": -0.6, "rev-vdW-DF2": -0.61, "RPBE": -0.42, "ωB97M-V on a cluster": -0.57}, "agreement": "The slab's 3 methods with dispersion agree on the sign, and span 0.03 eV, or 5% of r²SCAN+rVV10's value. RPBE, without dispersion, has the same sign as r²SCAN+rVV10.", "zero_point_term_to_add_eV": {"r²SCAN+rVV10": 0.1}}, {"quantity": "reaction energy", "definition": "The energy of the path's end less that of the reactants apart. It's negative where the step releases energy. The product is the minimum in which this path ends, and may not be the lowest.", "eV": {"r²SCAN+rVV10": 0.7, "HSE06-D3(BJ)": 0.89, "rev-vdW-DF2": 0.8, "RPBE": 1.28, "ωB97M-V on a cluster": 0.75}, "agreement": "The slab's 3 methods with dispersion agree on the sign, and span 0.19 eV, or 27% of r²SCAN+rVV10's value. RPBE, without dispersion, has the same sign as r²SCAN+rVV10.", "zero_point_term_to_add_eV": {"r²SCAN+rVV10": 0.01}}, {"quantity": "reaction energy to the lowest product found", "definition": "The same equation's energy, to the lowest product found, which was built from another form of it by exchanging two groups on the reacting atom, and relaxed by DFT. No path to that product was calculated. This case's series take this value. Its route or site: directly. In it Ge49 is bonded to F87, N84, Ge55 and Ge45; Ge57 is bonded to H80, H88, Ge40 and Ge51; F87 is bonded to Ge49; H88 is bonded to Ge57.", "eV": {"r²SCAN+rVV10": 0.38, "HSE06-D3(BJ)": 0.61, "rev-vdW-DF2": 0.5, "RPBE": 0.99}, "agreement": "The slab's 3 methods with dispersion agree on the sign, and span 0.23 eV, or 61% of r²SCAN+rVV10's value. RPBE, without dispersion, has the same sign as r²SCAN+rVV10."}], "rate_constants": {"about": "log₁₀ of rates in s⁻¹ over one saddle at one site, by harmonic transition-state theory. Each takes its method's energies, and r²SCAN+rVV10's quantum vibrations of the atoms that the zero-point terms cover, with those under 50 cm⁻¹ raised to that. The spread is that of the methods with dispersion. It isn't the whole error, since tunnelling, other paths, anharmonic motion and the other atoms' entropy are left out. None is given where a barrier is too low for the theory, or from a molecule that the method binds by under 3kT. They haven't been checked against measurements, and aren't rates of growth or etching.", "tables": [{"of": "From the gas over the saddle. It's for a free site and an ideal gas at 1 Torr, and holds while adsorbed molecules mostly desorb again. None is given where they would mostly fill the site.", "rates": [{"celsius": 25, "log10_per_second": {"r²SCAN+rVV10": -24.1, "HSE06-D3(BJ)": -28.5, "rev-vdW-DF2": -22.8, "RPBE": -29.8, "ωB97M-V on a cluster": -29.2}, "spread_in_decades": 6.4}, {"celsius": 250, "log10_per_second": {"r²SCAN+rVV10": -12.7, "HSE06-D3(BJ)": -15.2, "rev-vdW-DF2": -11.9, "RPBE": -15.9, "ωB97M-V on a cluster": -15.6}, "spread_in_decades": 3.7}, {"celsius": 600, "log10_per_second": {"r²SCAN+rVV10": -6.5, "HSE06-D3(BJ)": -8.0, "rev-vdW-DF2": -6.0, "RPBE": -8.4, "ωB97M-V on a cluster": -8.2}, "spread_in_decades": 2.2}]}, {"of": "From the adsorbed complex over the saddle. The molecule can desorb instead, so this doesn't rank gases by how readily they react.", "rates": [{"celsius": 25, "log10_per_second": {"r²SCAN+rVV10": -23.7, "HSE06-D3(BJ)": -27.6, "rev-vdW-DF2": -22.1, "RPBE": -25.8, "ωB97M-V on a cluster": -27.8}, "spread_in_decades": 5.7}, {"celsius": 250, "log10_per_second": {"r²SCAN+rVV10": -8.1, "HSE06-D3(BJ)": -10.4, "rev-vdW-DF2": -7.2, "RPBE": -9.3, "ωB97M-V on a cluster": -10.4}, "spread_in_decades": 3.2}, {"celsius": 600, "log10_per_second": {"r²SCAN+rVV10": 0.3, "HSE06-D3(BJ)": -1.1, "rev-vdW-DF2": 0.8, "RPBE": -0.5, "ωB97M-V on a cluster": -1.1}, "spread_in_decades": 1.9}]}, {"of": "Backwards from the path's end over the saddle.", "rates": [{"celsius": 25, "log10_per_second": {"r²SCAN+rVV10": -2.7, "HSE06-D3(BJ)": -4.0, "rev-vdW-DF2": 0.2, "RPBE": 1.4, "ωB97M-V on a cluster": -7.0}, "spread_in_decades": 7.2}, {"celsius": 250, "log10_per_second": {"r²SCAN+rVV10": 3.8, "HSE06-D3(BJ)": 3.0, "rev-vdW-DF2": 5.4, "RPBE": 6.1, "ωB97M-V on a cluster": 1.3}, "spread_in_decades": 4.1}, {"celsius": 600, "log10_per_second": {"r²SCAN+rVV10": 7.3, "HSE06-D3(BJ)": 6.8, "rev-vdW-DF2": 8.2, "RPBE": 8.6, "ωB97M-V on a cluster": 5.8}, "spread_in_decades": 2.4}]}]}, "states": {"about": "All of these are r²SCAN+rVV10's, unless a key names another method. An atom's number is its place in the cell, and a bonded neighbour is any atom within about 1.3 times the sum of the covalent radii, which at a saddle can be a mere contact. Energies count from the surface before the step, with any arriving gas far away. An imaginary wavenumber is from DFT's curvature along a direction that the optimiser's model gave, so its size is roughly a lower limit. Stiff vibrations are the harmonic ones above 1300 cm⁻¹, of the atoms around the reacting bonds alone. A slab's gap and edges are those of the whole thin slab at its k-points, surface states and underside included, so they aren't the material's own. Those points omit Γ, so they can overstate even the slab's gap, and serve only to compare states. Where a molecule has no bound empty level, its LUMO is a state of its box. The dipole is the whole cell's, and is positive where its positive end is on top. Bader's charges are left out where their basins were doubtful, and on a slab with covalent bonds between like atoms, where their signs can mislead. Hirshfeld's are on another scale, and are usually several times smaller. ", "in_order": [{"state": "the surface before the step", "is": "a minimum", "lengths_Å": {"Ge49–Ge57": 2.43}, "stiff_vibrations_per_cm": [1549, 2043, 2047, 2056, 3452, 3536], "bonded_neighbours_Å": {"Ge49": "N84 1.86, Ge55 2.43, Ge57 2.43, Ge45 2.46", "Ge57": "H80 1.54, Ge49 2.43, Ge51 2.43, Ge40 2.44"}, "hirshfeld_charges_e": {"Ge49": 0.14, "Ge57": 0.06}, "gap_eV": {"r²SCAN+rVV10": 2.12, "HSE06-D3(BJ)": 2.47}, "band_edges_from_the_vacuum_eV": {"r²SCAN+rVV10": {"highest_filled": -5.06, "lowest_empty": -2.93}, "HSE06-D3(BJ)": {"highest_filled": -5.23, "lowest_empty": -2.76}}, "dipole_e_Å": -0.08}, {"state": "the arriving gas", "is": "a molecule of HF", "lengths_Å": {"F87–H88": 0.92}, "stiff_vibrations_per_cm": [4055], "bonded_neighbours_Å": {"F87": "H88 0.92", "H88": "F87 0.92"}, "hirshfeld_charges_e": {"F87": -0.22, "H88": 0.22}, "homo_lumo_gap_eV": {"r²SCAN+rVV10": 9.72, "HSE06-D3(BJ)": 10.73}}, {"state": "the adsorbed complex", "is": "a minimum off the path, the lowest that was found with the gas whole, which may lie at another site", "energy_eV": -0.63, "lengths_Å": {"F87–H88": 0.98, "H88–N84": 1.6, "H88–Ge49": 2.68}, "stiff_vibrations_per_cm": [1551, 2058, 2071, 2077, 2892, 3435, 3516], "bonded_neighbours_Å": {"Ge49": "N84 1.90, Ge57 2.43, Ge55 2.43, Ge45 2.45", "N84": "H86 1.02, H85 1.02, Ge49 1.90", "F87": "H88 0.98", "H88": "F87 0.98"}, "hirshfeld_charges_e": {"Ge49": 0.15, "N84": -0.24, "F87": -0.28, "H88": 0.09}, "gap_eV": {"r²SCAN+rVV10": 2.13, "HSE06-D3(BJ)": 2.47}, "dipole_e_Å": -0.41}, {"state": "the path's start", "is": "a minimum", "energy_eV": -0.25, "lengths_Å": {"Ge49–F87": 3.38, "Ge57–H88": 2.69, "F87–H88": 0.94, "Ge49–Ge57": 2.45}}, {"state": "the saddle", "is": "a saddle", "energy_eV": 1.66, "lengths_Å": {"Ge49–F87": 2.09, "Ge57–H88": 1.68, "F87–H88": 1.38, "Ge49–Ge57": 3.01}, "angles_deg": {"H88–F87–Ge49": 65, "Ge57–Ge49–F87": 71, "F87–H88–Ge57": 173, "Ge49–Ge57–H88": 37}, "imaginary_wavenumber_per_cm": 642, "stiff_vibrations_per_cm": [1536, 2003, 2071, 2081, 3504, 3610], "bonded_neighbours_Å": {"Ge49": "N84 1.81, F87 2.09, Ge55 2.42, Ge45 2.56, Ge57 3.01", "Ge57": "H80 1.55, H88 1.68, Ge51 2.41, Ge40 2.42, Ge49 3.01", "F87": "Ge49 2.09", "H88": "Ge57 1.68"}, "hirshfeld_charges_e": {"Ge49": 0.28, "Ge57": 0.06, "F87": -0.26, "H88": 0.0}, "gap_eV": {"r²SCAN+rVV10": 1.75, "HSE06-D3(BJ)": 2.12}, "dipole_e_Å": -0.19}, {"state": "the path's end", "is": "a minimum", "energy_eV": 0.7, "lengths_Å": {"Ge49–F87": 1.79, "Ge57–H88": 1.54, "F87–H88": 2.35, "Ge49–Ge57": 3.36}, "stiff_vibrations_per_cm": [1525, 2025, 2037, 2096, 2100, 3494, 3597], "bonded_neighbours_Å": {"Ge49": "F87 1.79, N84 1.84, Ge55 2.47, Ge45 2.50", "Ge57": "H80 1.53, H88 1.54, Ge40 2.39, Ge51 2.41", "F87": "Ge49 1.79", "H88": "Ge57 1.54"}, "hirshfeld_charges_e": {"Ge49": 0.31, "Ge57": 0.11, "F87": -0.23, "H88": -0.09}, "gap_eV": {"r²SCAN+rVV10": 1.99, "HSE06-D3(BJ)": 2.36}, "dipole_e_Å": 0.01}]}, "structures": {"about": "Positions in Å of the reacting groups and the atoms that hold them, with the vacuum along +z. The minima and saddles are r²SCAN+rVV10's. The slab is periodic in its plane, so two bonded atoms may be printed a cell apart.", "the path's start": "Ge40 8.00 4.26 13.22; Ge45 5.99 0.00 13.24; Ge49 5.96 1.42 15.23; Ge51 10.00 1.43 15.22; Ge55 3.98 2.83 15.22; Ge57 7.99 2.80 15.17; H80 8.04 3.74 16.42; N84 5.82 0.28 16.69; F87 6.31 3.00 18.19; H88 6.94 3.34 17.59", "the saddle": "Ge40 7.99 4.25 13.21; Ge45 6.04 0.08 13.33; Ge49 5.72 1.37 15.52; Ge51 10.00 1.39 15.19; Ge55 3.85 2.89 15.24; Ge57 8.23 3.02 15.28; H80 8.79 4.09 16.24; N84 5.64 -0.07 16.62; F87 6.02 2.43 17.30; H88 6.96 2.66 16.32", "the path's end": "Ge40 8.11 4.40 13.10; Ge45 5.95 -0.08 13.36; Ge49 5.55 0.97 15.59; Ge51 9.95 1.46 15.19; Ge55 3.96 2.83 15.27; Ge57 8.14 3.06 15.08; H80 7.98 3.85 16.38; N84 4.75 -0.11 16.85; F87 7.07 0.99 16.55; H88 6.77 2.45 14.74"}, "run_times": ["relaxations with the learned potential PET-MAD and D3(BJ) (86 atoms): 100 s on 8 vCPUs (AMD EPYC).", "search for the step's paths with the learned potential PET-MAD and D3(BJ) (88 atoms): 2,538 s on 16 vCPUs (Intel Xeon).", "starts for a second search with the learned potential PET-MAD and D3(BJ) (88 atoms): 235 s on 8 vCPUs (Intel Xeon).", "searches for saddles and their ends with a learned potential, and not DFT (88 atoms): 19 s on one shared H100.", "search for the lowest product with the learned potential PET-MAD and D3(BJ) (88 atoms): 287 s on 16 vCPUs (AMD EPYC).", "first guesses at the step's saddles with the learned potential PET-MAD and D3(BJ) (88 atoms): 313 s on 16 vCPUs (AMD EPYC).", "relaxations with a learned potential, and not DFT (88 atoms): 30 s on one shared H100.", "checks of the proposed structures with the learned potential PET-MAD and D3(BJ) (88 atoms): 20 s on 8 vCPUs (AMD EPYC).", "search for adsorbed complexes with the learned potential PET-MAD and D3(BJ) (88 atoms): 272 s on 16 vCPUs (Intel Xeon).", "single points of a molecule or a capped cluster in HSE06-D3(BJ), ωB97M-V, r²SCAN+rVV10, in a triple-zeta basis, in PySCF, 4 runs (22 to 24 atoms): 132 to 235 s each on 16 vCPUs (AMD EPYC, Intel Xeon).", "single points of a molecule or a capped cluster in HSE06-D3(BJ), ωB97M-V, r²SCAN+rVV10, in a triple-zeta basis, in PySCF (2 atoms): 10 s on 8 vCPUs (AMD EPYC)."]}